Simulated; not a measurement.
{"formula": "NiAgSn6", "space_group": "R-3", "property": "orbital make-up of the electronic states", "method": {"name": "r²SCAN, with Löwdin's projections of the states", "program": "our DFT code", "known_error": "In our tests on 61 crystals, our DFT code and VASP agreed within 0.05 eV on a centre and 1 point on a share nine times in ten, but another choice of orbitals often changes a share by 10 to 60% of itself, and typically moves a centre by 0.1 eV, or by 0.3 for an early metal's d and 0.7 for a metal's p."}, "notes": ["Our DFT code projects the states on free atoms' orbitals, made orthogonal by Löwdin's method, and our own script averages over energy, so counts and shares are approximate.", "A shell's centre is the mean energy of the middle 80% of its filled states, over all its element's atoms, and its marks are the means around their 10% and 90% points. Its count includes its share of the bonds, so a formally empty shell has one too.", "Energies are from the Fermi level, and states are counted down to −12 eV, or −17 for Sn 5s and Sn 5p. A shell may have gaps between its marks, so its centre is a mean and needn't be a level. Weight in a distant band can pull a mark far out, and the centre too.", "Densities of states are of both spins, and are converged to about 5%, except beside narrow peaks and in dips. Those at the Fermi level are averaged over about 0.1 eV, so beside a steep edge they take in its tail.", "The rest of the states lies in shells that aren't named, such as most elements' outer s, or in no orbital, as between the atoms. Most metals' empty p shells aren't projected on, so their neighbours' counts and shares take in part of that weight.", "These states are calculated without spin–orbit coupling, which would split Sn 5p.", "The remaining notes are on the crystal's structure and ground state.", "r²SCAN puts grey tin, the reference for Sn, about 0.1 eV per atom too far below white tin, the metal (against the real difference in Mehl et al., arXiv:2010.07168). So a metal's formation energy can be about 0.1 eV too high for each Sn atom, as our fit to measured intermetallics also finds, with a wide scatter. That changes its energy above the hull only where elemental Sn is a competing phase."], "structure": {"cell": {"a": 6.465, "c": 16.04}, "sites": [["Ni", "3a", 0, 0, 0], ["Ag", "3b", 0, 0, 0.5], ["Sn", "18f", 0.0334, 0.4053, 0.4137]], "relaxed_in": "r²SCAN", "starting_structure": "a calculated one from the Alexandria database"}, "values": {"filled_shells": {"Ni 3d": {"electrons_per_atom": 8.9, "centre_eV": -2.23, "lower_mark_eV": -3.4, "upper_mark_eV": -1.3}, "Ag 4d": {"electrons_per_atom": 9.8, "centre_eV": -5.13, "lower_mark_eV": -6.0, "upper_mark_eV": -4.5}, "Sn 5s": {"electrons_per_atom": 1.6, "centre_eV": -6.88, "lower_mark_eV": -9.8, "upper_mark_eV": -2.2}, "Sn 5p": {"electrons_per_atom": 2.4, "centre_eV": -3.11, "lower_mark_eV": -8.0, "upper_mark_eV": -0.6}}, "states_at_the_fermi_level_per_eV_per_atom": 0.41, "mean_states_per_eV_per_atom_in_ranges_from_the_fermi_level": {"−1.5 to 0 eV": 0.54, "−0.3 to 0 eV": 0.4, "0 to 0.3 eV": 0.4, "0 to 1.5 eV": 0.47}, "shares_at_the_fermi_level_percent": {"Sn 5p": 69, "Sn 5s": 13, "Ni 3d": 10, "Ag 4d": 1, "the rest": 7}, "states_at_the_fermi_level_per_eV_per_atom_of_its_element": {"Ni 3d": 0.32, "Ag 4d": 0.04, "Sn 5s": 0.069, "Sn 5p": 0.38}}, "ground_state": {"method": "r²SCAN", "program": "our DFT code", "energy_above_hull_meV_per_atom": 153, "magnetic_order": "none"}, "notes_on_the_results": {"notes": ["Within 1.5 eV of the Fermi level the density of states, per eV and atom and averaged over about 0.1 eV, is highest (0.86) at the lower end of that range. Within 1.5 eV of the Fermi level it is lowest (0.35) at −0.35 eV."]}, "run_times": {"this_property": ["Our DFT code, r²SCAN single point with density of states (8 atoms, 7×7×7 k-mesh, 13×13×13 k-mesh for the density of states): 23 s on 16 vCPUs (AMD EPYC)."]}}